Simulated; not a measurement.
{"formula": "SrHfO3", "space_group": "I4/mcm", "property": "point defect", "of": {"defect": "La on Sr's site"}, "method": {"name": "r²SCAN supercell at one k-point, searched from several starting structures in PBEsol, corrected for its size, and set against HSE06's band edges", "program": "VASP 6.6.1, with our DFT code for the band edges and the permittivity, and pydefect 0.10.1 for the correction", "known_error": "Twenty donors' levels were 0.15 eV from measured ones on average, but the seven deeper than 0.1 eV were 0.4 off and the worst 1.4; formation energies were 0.5 eV off for Schottky and Frenkel pairs, nearly all in halides, and a like calculation of neutral oxygen vacancies was 0.8 eV off."}, "notes": ["Charges from +1 to −1 were calculated, in a supercell of 60 atoms whose images lie 10.0 Å apart. There, at one mean-value k-point, away from Γ, VASP relaxed eight defect structures with PBEsol, and then, with r²SCAN, the best at each charge that the defect held. A relaxation stops, often at its first step in the second functional, once it is predicted to gain under 4 meV more in the first or 8 meV in the second, and that gain is counted. One that runs out of steps may have up to 50 meV left. The size correction (after Kumagai and Oba) uses a static permittivity of 26 to 38 by axis.", "The remaining notes are on the crystal's structure and ground state.", "A real form can lie above another if it is made at high pressure or temperature. DFT can also misrank two forms, as r²SCAN puts rutile above anatase, and hcp Co above bcc.", "The gap in r²SCAN is typically 20 to 30% too narrow, by our tests.", "With spin–orbit coupling a gap in r²SCAN is usually too narrow, so it needn't be nearer the real one than the gap without."], "caution": "Some of these results are doubtful; see the notes after them.", "values": {"host_band_gap_eV": 5.72, "stable_charges": [1, 0], "further_charges_may_be_stable": true, "transition_levels": [{"charges": "+1/0", "above_valence_band_eV": null, "below_conduction_band_eV": null}], "formation_energy_with_fermi_level_at_valence_band_top_eV": {"+1": -4.48, "0": null}, "formation_energy_with_fermi_level_in_mid_gap_eV": -1.62, "growth_for_these_energies": {"favours_the_defect": "most", "chemical_potentials_from_elements_at_0_K_eV": {"La": -0.25, "Sr": -0.3}, "in_equilibrium_with": ["solid Hf₆O (structure by analogy)", "solid La₂O₃ from the Materials Project", "solid La₂Hf₂O₇ from the Materials Project"]}, "unpaired_electrons": {"+1": 0, "0": 1}}, "structure": {"cell": {"a": 5.742, "c": 8.295}, "sites": [["Sr", "4b", 0, 0.5, 0.25], ["Hf", "4c", 0, 0, 0], ["O", "4a", 0, 0, 0.25], ["O", "8h", 0.1958, 0.6958, 0]], "relaxed_in": "r²SCAN", "starting_structure": "a calculated one from the Materials Project"}, "ground_state": {"method": "r²SCAN", "program": "our DFT code", "energy_above_hull_meV_per_atom": 7, "magnetic_order": "none"}, "notes_on_the_results": {"notes": ["The perfect crystal gains by a distortion that a defect or a carrier set off in another calculation, so it is probably unstable at 0 K, and these numbers are for the undistorted form.", "Aligned by the mean electrostatic potential, HSE06's valence-band top lies 0.71 eV below r²SCAN's, and its conduction-band bottom 0.36 eV above r²SCAN's, whose gap is 4.66 eV with the supercell's settings. These values leave out spin–orbit coupling, which narrows the ground state's gap by 0.12 eV. Unless it is said below, a deep level stays put while those edges move, so its depth changes by that edge's shift.", "It isn't known whether the defect can turn negative.", "At a charge of +1, it has 8 O at 2.52 to 2.86 Å, where Sr had 8 O at 2.61 to 2.87 Å. At a charge of 0 the defect has the localised electron. 94% of its orbital is on one La. The La's 12 bonds to O, of 2.52 to 3.22 Å, change by between −0.07 and +0.18 Å.", "The following capture's numbers are only for information, and aren't settled, since the energy of one of its two charges isn't. At a charge of 0 the defect can capture a hole from the valence-band top, which frees 4.92 eV. The atoms then move, by 2.0 amu^½ Å in mass-weighted distance, and give 0.98 eV to phonons, so the emission peaks at 3.94 eV. Of that relaxation, 0.44 eV is the correction for the cell's size, mostly for the ions' polarisation beyond it. The motion and its forces are only those within the cell. By the forces that set off that motion, the phonons' mean energy is 49 meV, and so the Huang–Rhys factor is 20. That makes the band 0.51 eV wide at half its height in the cold, and 0.60 eV at 300 K. The two states' parabolas cross 4.0 eV up, which is the classical barrier to capture without light. Any error in HSE06's gap passes into these energies.", "Where La has a partly filled d or f shell, its levels are less sure, since r²SCAN misplaces such a shell. At a charge of −1 the extra electrons spread widely from each of the search's usual starting structures that settled in PBEsol, whose conduction band lies too low. So four distorted starting structures were relaxed again at a k-point where that band lies 0.19 eV higher. The lowest structure that kept those electrons localised gave no such state back at the usual k-point, with its atoms held. A DX centre isn't ruled out.", "At a charge of 0 the electron settles on La, whose empty 4f levels r²SCAN puts too low, so that charge's energy and levels aren't settled.", "These numbers aren't settled, and are only for information. With the Fermi level at the valence-band top, the formation energy came out at 0.44 eV at a charge of 0. A localised carrier's energy is from an orbital of the distorted cell without it, and moves with its band edge from r²SCAN to HSE06. Counted from the valence-band top, the runs put the level (+1/0) at 4.92 eV.", "O₂ is taken as no richer than at 1000 K and 1 bar, and all else is at 0 K. With the Fermi level less than 4.48 eV above the valence-band top its energy is below zero, so it would form until it had pushed the Fermi level back.", "Only the nearest neighbours are listed, so longer bonds may be left out. HSE06 often makes so wide a gap too narrow, by a few tenths of an eV or, in the widest, by over 2 eV, so levels may lie further from one edge or both than is given, and one just inside the true gap may be missed. The edges' error also passes into the formation energies of charged states, and of those with a shallow or localised carrier.", "The remaining notes are on the crystal's structure and ground state.", "The crystal lies 7 meV per atom above another structure of this formula, one from the Materials Project in space group Pnma."]}, "run_times": {"this_property": ["Our DFT code, HSE06 single point with band energies (10 atoms, 75 k-points, bands at 2 k-points): 29 s on 16 vCPUs (AMD EPYC).", "Our DFT code, r²SCAN single point with band energies (10 atoms, 5×5×5 k-mesh, bands at 4 k-points): 9 s on 4 vCPUs (AMD EPYC).", "Our DFT code, r²SCAN DFPT Γ-point phonons, permittivity and Born charges with their ground state (10 atoms, 75 k-points, further k-points of its own for the field's response): 50 s on 4 vCPUs (Intel Xeon 6975P-C).", "pydefect, finite-size charge corrections, 15 runs: 1 to 4 s each on 4 vCPUs, summing to 39 s.", "Its runs, timed or not, include those on the perfect crystal, and any on an element, but not those behind its hull of competing phases."]}}